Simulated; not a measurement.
{"formula": "V6PdSn", "space_group": "Pm-3", "property": "plasma frequency and Fermi velocity", "method": {"name": "r²SCAN", "program": "The DFT code and BoltzTraP2 26.3.1", "known_error": "In our tests on 28 metals, its plasma frequencies missed the measured ones by 13% in the median and were mostly too high, most of all in the magnets Fe and FeSn, at 1.7 and 2.6 times the measured."}, "notes": ["BoltzTraP2 interpolated the bands from 892 irreducible k-points. The sums over the Fermi surface are at 300 K, without spin–orbit coupling, averaged over magnetic domains. The plasma frequency is Drude's, unscreened. All electrons are taken to have one mean free path λ, which isn't calculated. Correlations that make electrons heavier are left out.", "These are the figures of the magnetic order that is given, and can change much with that order.", "The remaining notes are on the crystal's structure and ground state.", "r²SCAN can give a metal moments that are too large, or that the real one lacks, and can choose the wrong order."], "caution": "The crystal's structure or ground state is in some doubt; see the notes after the results.", "structure": {"cell": {"a": 4.907}, "sites": [["V", "6f", 0.2428, 0, 0.5], ["Pd", "1a", 0, 0, 0], ["Sn", "1b", 0.5, 0.5, 0.5]], "relaxed_in": "r²SCAN", "starting_structure": "a calculated one from the Open Quantum Materials Database"}, "values": {"plasma_frequency_eV": 1.79, "rms_fermi_velocity_1e5_m_per_s": 1.23, "resistivity_times_mean_free_path_1e-16_ohm_m2": 20.6}, "ground_state": {"method": "r²SCAN", "program": "dft", "energy_above_hull_meV_per_atom": 57, "magnetic_order": "antiferromagnetic"}, "notes_on_the_results": {"notes": ["On their own k-mesh, these sums have 1.20 states per eV and atom at the Fermi level.", "The remaining notes are on the crystal's structure and ground state.", "In its magnetic order, a distortion strains the crystal by up to 1.3% and shifts atoms by up to 0.03 Å, which is averaged out in the structure that is given."]}, "run_times": {"this_property": ["r²SCAN single point with band energies, 6 runs (8 atoms, 686 k-points, spin-polarised): from 17 s (bands at 112 k-points) to 41 s (bands at 446 k-points) on 16 vCPUs (AMD EPYC), summing to 3.3 min.", "BoltzTraP2, band interpolation and Boltzmann transport, 3 runs (8 atoms, 10 bands): from 6 s (112 irreducible k-points) to 9 s (892 irreducible k-points) on 4 vCPUs (AMD EPYC), summing to 22 s.", "Together these used 54 vCPU-minutes."]}}